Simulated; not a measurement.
{"formula": "Hf3SnO8", "space_group": "P2", "property": "point defect", "of": {"defect": "Fe on Hf's site", "site": ["Hf", "1c", 0.5, 0.4998, 0]}, "method": {"name": "HSE06 supercell at one k-point, with the atoms held where r²SCAN left them after a search in PBEsol, and corrected for its size", "program": "VASP 6.6.1, with our DFT code for the band gap and the permittivities, and pydefect 0.10.1 for the correction", "known_error": "Twelve levels of V to Ni in five semiconductors, none an oxide or halide, lay 0.2 eV too near the valence band on average and up to 0.75."}, "notes": ["Only the nearest neighbours are listed, so longer bonds may be left out.", "The remaining notes are on the crystal's structure and ground state.", "The gap in r²SCAN is typically 20 to 30% too narrow, by our tests."], "caution": "Some of these results are doubtful; see the notes after them.", "values": {"host_band_gap_eV": 5.51, "stable_charges": [2, 1, 0, -1, -2, -4], "further_charges_may_be_stable": true, "transition_levels": [{"charges": "+2/+1", "above_valence_band_eV": 0.26, "below_conduction_band_eV": 5.25}, {"charges": "+1/0", "above_valence_band_eV": 0.83, "below_conduction_band_eV": 4.68}, {"charges": "0/-1", "above_valence_band_eV": 0.92, "below_conduction_band_eV": 4.59}, {"charges": "-1/-2", "above_valence_band_eV": 3.83, "below_conduction_band_eV": 1.68}, {"charges": "-2/-4", "above_valence_band_eV": 5.06, "below_conduction_band_eV": 0.45}]}, "structure": {"cell": {"a": 4.882, "b": 5.728, "c": 5.217, "beta": 90.51}, "sites": [["Hf", "1a", 0, 0, 0], ["Hf", "1b", 0, 0.6424, 0.5], ["Hf", "1c", 0.5, 0.4998, 0], ["Sn", "1d", 0.5, 0.1474, 0.5], ["O", "2e", 0.2208, 0.7115, 0.83], ["O", "2e", 0.231, 0.9239, 0.329], ["O", "2e", 0.2729, 0.4225, 0.3251], ["O", "2e", 0.2752, 0.2105, 0.8249]], "relaxed_in": "r²SCAN", "starting_structure": "a calculated one from the Materials Project"}, "ground_state": {"method": "r²SCAN", "program": "our DFT code", "energy_above_hull_meV_per_atom": 34, "magnetic_order": "none"}, "notes_on_the_results": {"notes": ["Charges from +4 to −4 were calculated, in a supercell of 96 atoms whose images lie 11.3 Å apart. There, at one mean-value k-point, away from Γ, VASP relaxed 50 defect structures with PBEsol, and then, with r²SCAN, the best at each charge that the defect held. A relaxation stops, often at its first step in the second functional, once it is predicted to gain under 4 meV more in the first or 8 meV in the second, and that gain is counted. One that runs out of steps may have up to 50 meV left. The size correction (after Kumagai and Oba) uses a static permittivity of 17 to 21 by axis. Of three sites it is on the one that is lowest at a charge of −2, by 0.03 and 0.14 eV in PBEsol. Its other charges were started only there, and on another site its levels may differ.", "VASP then ran HSE06 on eight of the defect's structures and on the perfect cell, with the atoms held. Those are the states that were stable in r²SCAN or might become so, with any other spin that lay lowest in PBEsol but that neither of the two could hold, and the hybrid hasn't tested any other charge. The valence-band top is the perfect cell's highest level, moved by r²SCAN's step from its k-point to the true top, and the gap of 5.5 eV is HSE06's by our DFT code. These values leave out spin–orbit coupling, which hardly changes the ground state's gap.", "As the Fermi level rises through the gap, the defect's charge goes from +2 to +1, then 0, then −1, then −2, then −4. (+2/+1) lies 0.26 eV above the valence-band top and 5.25 eV below the conduction-band bottom. (+1/0) lies 0.83 eV above the valence-band top and 4.68 eV below the conduction-band bottom. (0/−1) lies 0.92 eV above the valence-band top and 4.59 eV below the conduction-band bottom. (−1/−2) lies 3.83 eV above the valence-band top and 1.68 eV below the conduction-band bottom. (−2/−4) lies 5.06 eV above the valence-band top and 0.45 eV below the conduction-band bottom. It takes more than one electron at once (negative U), and there the charge −3 lies 0.43 eV higher.", "Counting from the valence-band top, the study from r²SCAN's energies, in the same gap, has (+2/+1) at 0.52 eV; (+1/0) at 1.58 eV; (0/−1) at 1.64 eV; (−1/−2) at 4.16 eV; (−2/−4) at 5.06 eV.", "At a charge of −2, with four unpaired electrons and 95% of the atoms' spin on one Fe, it has 6 O at 2.09 to 2.17 Å, where Hf had 6 O at 2.02 to 2.18 Å. At a charge of −1, with five unpaired electrons and 87% of the atoms' spin on one Fe, it has 6 O at 1.99 to 2.16 Å, where Hf had 6 O at 2.02 to 2.18 Å. At a charge of −4, with four unpaired electrons and 94% of the atoms' spin on one Fe, it has 6 O at 1.98 to 2.22 Å, where Hf had 6 O at 2.02 to 2.18 Å. At a charge of 0, with four unpaired electrons and 91% of the atoms' spin on one Fe, it has 6 O at 1.87 to 2.14 Å, where Hf had 6 O at 2.02 to 2.18 Å. At a charge of +1, with three unpaired electrons and 89% of the atoms' spin on one Fe, it has 6 O at 1.83 to 1.99 Å, where Hf had 6 O at 2.02 to 2.18 Å.", "At a charge of +4 the run of a structure that isn't among the stable ones in r²SCAN didn't finish soundly, and is left out.", "At a charge of +2, HSE06 leaves a force of 1.0 eV/Å, net of any in the perfect cell, on an atom, so that state might gain up to some tenths of an eV by relaxing.", "At a charge of −3 at least one starting structure didn't settle, or rearranged the whole cell, and is left out. Where Fe has a partly filled d or f shell, its levels are less sure, since its structures and spins come from semilocal functionals, and a hybrid too can misplace such a shell. At a charge of +4 a state with four unpaired electrons lay lowest in PBEsol, but had some of its charge in a band. So the one that was kept, with no unpaired electrons, may be an excited state, and that charge more stable than it seems. That near the valence-band top, and at so high a charge, (+2/+1) may not lie in the gap at all, given the error of the correction for the cell's size.", "The charge 0 is stable by only 0.05 eV, which is within this method's error, so it may not be stable at all. In the study in r²SCAN, the last hole at a charge of +2 is bound hardly more deeply, if at all, than one that traps itself in the perfect crystal, which gains 0.74 eV with its self-interaction avoided. So it may belong or pass to the host, and that charge may not be stable. In the study in r²SCAN, the last electron at a charge of −4 is bound hardly more deeply, if at all, than one that traps itself in the perfect crystal, which gains 0.54 eV with its self-interaction avoided. So it may belong or pass to the host, and that charge may not be stable. HSE06 often makes so wide a gap too narrow, by a few tenths of an eV or, in the widest, by over 2 eV, so levels may lie further from one edge or both than is given, and one just inside the true gap may be missed."]}, "run_times": {"this_property": ["Our DFT code, r²SCAN single point (12 atoms, 72 k-points): 16 s on 4 vCPUs (Intel Xeon Platinum 8488C).", "Our DFT code, HSE06 single point with band energies (12 atoms, 36 k-points, bands at 2 k-points): 48 s on 16 vCPUs (AMD EPYC).", "Our DFT code, r²SCAN single point with band energies (12 atoms, 128 k-points, bands at 4 k-points): 18 s on 4 vCPUs (Intel Xeon 6975P-C).", "Our DFT code, r²SCAN DFPT Γ-point phonons, permittivity and Born charges with their ground state (12 atoms, 72 k-points, further k-points of its own for the field's response): 28 s on 16 vCPUs (AMD EPYC).", "pydefect, finite-size charge corrections, 60 runs: 2 to 4 s each on 4 vCPUs, summing to 2.3 min.", "Its runs, timed or not, include those on the perfect crystal, and the semilocal search for the defect's structures."]}}